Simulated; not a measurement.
{"formula": "ZnO", "space_group": "P6_3mc", "property": "the elastic constants, and the bulk, shear and Young's moduli", "method": {"name": "small strains, starting from the crystal as relaxed in r²SCAN", "program": "our DFT code", "run_in": "r²SCAN", "as_run": ["Our DFT code strained the relaxed crystal, in r²SCAN."], "in_general": "The cell is strained slightly along each independent direction, its atoms are relaxed, and the elastic constants are read from the stresses, in the ground state's own method and magnetic order. The moduli are Hill's means for a dense polycrystal at 0 K. They say how a perfect crystal gives at first, and nothing of when it yields or breaks. Our DFT code, VASP or ABINIT gives the forces and stresses, and our own scripts fit the constants to them. Outside our DFT code they also relax the atoms, and they correct VASP's stress for its cutoff."}, "notes": ["Our DFT code strained the relaxed crystal, in r²SCAN."], "values": {"bulk_modulus_in_GPa": 150, "shear_modulus_in_GPa": 42, "Young's_modulus_in_GPa": 115}, "structure": {"cell": {"a": 3.236, "c": 5.21}, "sites": [["Zn", "2b", "1/3", "2/3", 0], ["O", "2b", "1/3", "2/3", 0.3798]], "relaxed_in": "r²SCAN", "starting_structure": "a measured one from the Crystallography Open Database"}, "notes_on_the_results": {"notes": ["Elastic constants in GPa (atoms relaxed under strains of about 1%, x along a and y in the plane of a and b): C₁₁ = 210, C₁₂ = 129, C₁₃ = 113, C₃₃ = 220, C₄₄ = 38.1.", "A polycrystal, by Hill's mean: bulk modulus 150 GPa, shear modulus 42.1 GPa, Young's modulus 115 GPa, Poisson's ratio 0.37."]}, "run_times": {"this_calculation": ["Our DFT code, r²SCAN relaxation in a fixed cell for the elastic constants, 4 runs (4 atoms, 486 k-points, 4 steps): 27 to 61 s each on 4 vCPUs (Intel Xeon), summing to 2.4 min."]}}